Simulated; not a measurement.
{"formula": "Cs2MnCl5", "space_group": "I4mm", "property": "magnetic ground state among collinear orders", "method": {"name": "r²SCAN+U+rVV10 (U = 1.7 eV on Mn)", "program": "dft", "known_error": "On oxides and halides with a U in our tests, it told rightly whether a magnet has a net moment or is an antiferromagnet in 158 of 184, missed measured ordered moments by 0.3 μB on average, and gave an order to 10 of 11 that really have none. Its competing phases and elements may have used any of our builds. Put on one zero, their energies agreed within 0.13 meV per atom in nine of ten, but about one magnetic run in fifty ended in another state."}, "notes": ["The moments are spins alone, and a site's is that within a sphere whose radius is about 0.4 of its atom's shortest bond.", "A label such as Cl1 counts that element's sites, in the structure's order.", "In our tests on five chlorides and bromides, the gap in r²SCAN with a U was up to 1.5 eV too narrow."], "caution": "Some of these results are doubtful; see the notes after them.", "structure": {"cell": {"a": 7.249, "c": 9.93}, "sites": [["Cs", "4b", 0, 0.5, 0], ["Mn", "2a", 0, 0, 0.2176], ["Cl", "2a", 0, 0, 0.9787], ["Cl", "8c", 0.2219, 0.2219, 0.254]], "relaxed_in": "r²SCAN+U+rVV10 (U = 1.7 eV on Mn)", "starting_structure": "a calculated one from the Alexandria database"}, "values": {"magnetic_order": "ferromagnetic", "kind_of_order_is_decided_in_this_method": true, "net_moment_μB_per_formula_unit": 4.0, "magnetisation_T": 0.18, "site_moments_μB": {"Mn": 3.72, "Cl1": 0.07, "Cl2": -0.04}, "list_of_orders": [{"order": "parallel spins", "energy_meV_per_magnetic_atom": 0}, {"order": "spins opposed in half of the Mn–Mn pairs at 7.14 Å and half at 7.25 Å", "energy_meV_per_magnetic_atom": 4.3}, {"order": "spins opposed in half of the Mn–Mn pairs at 7.14 Å and all at 7.25 Å", "energy_meV_per_magnetic_atom": 4.3}, {"order": "spins opposed in half of the Mn–Mn pairs at 7.14 Å and none at 7.25 Å", "energy_meV_per_magnetic_atom": 4.4}, {"order": "spins opposed in all of the Mn–Mn pairs at 7.14 Å and none at 7.25 Å", "energy_meV_per_magnetic_atom": 8.7}]}, "ground_state": {"method": "r²SCAN+U+rVV10", "program": "dft", "energy_above_hull_meV_per_atom": 25}, "notes_on_the_results": {"notes": ["By their coarse meshes of k-points, the list's energies can be several meV off.", "Another structure of this formula, one from our own calculations in space group P4/mmm, lies 22 meV per atom below the crystal.", "This is the lowest state found from five collinear starts. The list's distances and energies, per Mn, are from rougher runs with fewer k-points, on the structure relaxed from parallel spins. With the full k-points, and relaxed only where that promised a gain, the best other state lies 4.3 meV per Mn higher.", "The electrons with a U may settle in several states, and this is the lowest that a search found in this cell."]}}